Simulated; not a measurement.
{"material": "amorphous Si₇₅La₁₁Mg₈K₆ oxide", "nominal_atomic_percent": {"K": 2.16, "La": 3.96, "Mg": 2.88, "O": 63.96, "Si": 27.03}, "how_its_cells_were_made": "The learned potential PET-MAD-S 1.6 cooled 6 melts of about 100 atoms (starting temperature 3900 to 4400 K) at 85 to 97 K/ps, with its pressure corrected to DFT's, to 45% of their starting temperature, and then to 300 K in a few ps. VASP, in r²SCAN+rVV10 without spin, then relaxed each glass's atoms and volume at 0 K. Springs kept the hot anions from pairing. So fast a quench leaves more disorder than a real glass has, and the composition may really crystallise or unmix.", "cell": "Number 5 of 6. One cell's values scatter about the glass's.", "atoms_in_the_cell": {"K": 2, "La": 4, "Mg": 3, "O": 64, "Si": 27}, "structure": {"method": "A learned potential's quench, last relaxed in r²SCAN+rVV10 by our DFT code.", "cubic_cell_side_angstrom": 11.397, "positions_angstrom": {"K": [[4.2, 3.74, 5.58], [5.0, 10.32, 4.08]], "La": [[3.2, 7.1, 2.88], [0.97, 1.55, 6.72], [7.72, 1.83, 5.96], [7.04, 6.61, 5.5]], "Mg": [[11.11, 2.2, 9.77], [10.22, 5.63, 10.69], [1.69, 6.77, 11.16]], "O": [[10.75, 0.8, 8.38], [10.56, 8.19, 2.92], [3.83, 8.19, 4.89], [3.07, 0.93, 7.43], [9.88, 3.56, 10.23], [1.12, 6.83, 1.67], [7.19, 1.22, 2.08], [5.72, 6.92, 10.18], [6.2, 2.34, 8.76], [4.63, 0.99, 2.18], [1.95, 7.7, 6.73], [5.81, 5.43, 1.02], [2.86, 0.13, 0.46], [5.03, 1.44, 10.97], [0.71, 3.54, 2.94], [0.62, 10.65, 1.54], [11.28, 1.84, 1.04], [11.06, 5.64, 7.48], [1.86, 9.25, 11.12], [3.57, 6.67, 0.38], [8.62, 0.03, 3.87], [2.97, 9.44, 2.16], [4.94, 10.4, 6.94], [6.82, 9.35, 8.46], [10.42, 7.27, 0.26], [6.75, 6.59, 7.71], [9.41, 11.29, 1.36], [1.63, 3.14, 5.35], [7.62, 4.43, 9.37], [7.23, 9.97, 2.14], [7.49, 2.43, 11.05], [2.47, 10.19, 6.14], [6.74, 3.85, 6.76], [5.98, 1.59, 4.42], [10.17, 5.71, 2.33], [4.21, 7.15, 7.99], [7.38, 11.3, 6.83], [10.06, 1.16, 5.74], [5.26, 10.43, 0.48], [7.46, 9.24, 11.01], [8.57, 4.77, 0.49], [5.13, 4.81, 8.69], [10.56, 7.61, 5.58], [0.43, 9.8, 8.92], [0.11, 5.25, 4.89], [1.99, 7.65, 9.29], [7.14, 0.16, 9.9], [0.67, 3.26, 8.42], [9.24, 10.08, 9.27], [5.74, 7.97, 1.21], [5.65, 3.38, 2.52], [10.76, 10.15, 4.72], [11.01, 1.1, 3.4], [9.53, 3.17, 2.49], [3.06, 10.02, 8.77], [2.57, 5.17, 3.93], [10.98, 0.17, 10.69], [5.39, 5.84, 3.68], [6.8, 8.89, 5.78], [9.02, 5.53, 5.74], [7.67, 5.0, 2.93], [1.33, 8.5, 4.38], [0.6, 5.44, 9.99], [2.24, 5.37, 7.95]], "Si": [[2.48, 8.66, 5.54], [11.11, 8.58, 4.4], [6.07, 4.94, 2.54], [10.92, 0.23, 0.91], [10.64, 10.85, 9.24], [0.75, 4.88, 8.46], [1.29, 4.31, 4.3], [2.63, 6.93, 7.95], [8.12, 11.32, 2.33], [11.01, 2.48, 2.53], [7.66, 10.05, 9.62], [9.0, 4.66, 2.09], [6.43, 1.56, 10.16], [10.14, 0.21, 4.47], [4.44, 0.41, 0.67], [6.53, 9.94, 6.95], [2.13, 10.18, 1.07], [6.43, 9.39, 0.84], [10.92, 7.07, 1.76], [6.44, 3.92, 8.33], [8.34, 3.71, 10.62], [10.52, 5.98, 5.94], [5.5, 6.42, 8.66], [5.87, 1.83, 2.85], [5.16, 6.72, 0.27], [3.45, 10.8, 7.36], [1.85, 9.28, 9.5]]}}, "density": {"method": "The volume that VASP's r²SCAN+rVV10 gave after the learned potential's quench.", "known_error": "It was 4% from the measured density (root mean square) in 45 oxide glasses and dense films.", "g_per_cm3": 2.79}, "thermal_conductivity": {"method": "Calculated by the harmonic theory of Allen and Feldman, in r²SCAN+rVV10 without spin, by our plane-wave PAW DFT code. That relaxed the cell's atoms again at its volume, to 0.003 eV/Å, and found its force constants by perturbation theory, at 500 eV and Γ. They were interpolated to 4×4×4 wavevectors, with the long-ranged forces of the Born charges. A mode's diffusivity sums its couplings to the others by the heat flux, and we gave that sum's delta function a Gaussian's standard deviation of 1.4 meV, which is four spacings of the lower half of the modes. The modes have Bose–Einstein statistics, and the structure is frozen at every temperature. Anharmonicity, the long free paths of sound waves, any electrons' heat and a film's interfaces are left out.", "known_error": "It usually reads low, and it failed its check on films. For about 55 bulk oxide glasses at room temperature, it gave a median 0.8 of the measured value, and 0.65 to 1.1 for eight in ten. About a quarter of those were measured as diffusivities, which we multiplied by our own heat capacities. For 19 oxide and nitride films the median was 0.8 too, but that range was 0.5 to 1.6, and it predicted the changes between one laboratory's films no better than assuming none. In–Zn and In–Ga–Zn oxides read 0.45 to 0.75, and no oxide of Hf or Zr could be checked. Other temperatures are nearly unchecked, and the cold values can be much lower still, as Si₃N₄'s was at 100 K.", "cautions": ["Some of these results are doubtful; see the notes after them."], "at_300_k_w_per_m_k": 0.728, "along_x_y_and_z_at_300_k_w_per_m_k": [0.753, 0.78, 0.65], "by_temperature_w_per_m_k": {"100 K": 0.393, "150 K": 0.522, "200 K": 0.612, "250 K": 0.677, "300 K": 0.728, "400 K": 0.798, "500 K": 0.844, "600 K": 0.875}, "notes_on_the_results": {"cautions": ["In this cell, some interpolated modes away from Γ are imaginary, and are left out."]}}, "dielectric_response": {"method": "Perturbation theory in r²SCAN+rVV10 by our DFT code, on a shifted 2×2×2 mesh, with the ions' part from the harmonic modes at Γ. One soft mode can dominate that part in a cell.", "known_error": "These weren't themselves checked against measurements. In 356 oxide cells both constants were a median 2% above those of a method in VASP, whose static constant erred by about 25% against measured oxides. That one was 1.6 to 1.8 times too high for five of nine films with much La or Zr, and only 0.4 to 0.6 of the four highest measured constants, those of Nb₂O₅, SrTa₂O₆, LaLuO₃ and a bismuth borate.", "electronic_dielectric_constant": 2.41, "static_dielectric_constant": 6.69, "mean_born_charges_e": {"K": 1.17, "La": 3.78, "Mg": 1.98, "O": -1.72, "Si": 3.21}}, "run_times": ["r²SCAN+rVV10 relaxation, perturbation theory with a field and Allen–Feldman sums in our DFT code (100 atoms): 703 s on 16 vCPUs (Intel Xeon)."]}